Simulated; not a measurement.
{"formula": "YAg3P2S8", "space_group": "C2/c", "property": "elastic stiffness", "method": {"name": "r²SCAN, from the stresses under strains of about 1% with the atoms relaxed, at 0 K", "program": "dft", "known_error": "In our tests of r²SCAN on semiconductors and insulators without moments, the bulk modulus was typically 6% from the measured one (167 crystals), and the shear modulus 4%, mostly too high (57)."}, "notes": ["The constants are the independent ones, in Voigt's notation, with x along a and y in the plane of a and b.", "The first three moduli are a polycrystal's, as Hill's means of Reuss's and Voigt's bounds, and they give the sound speeds and the Debye temperature. The hydrostatic bulk modulus is a single crystal's, in the limit of zero pressure. The minimum conductivity is Cahill's estimate of what vibrations alone would carry in the same solid fully disordered, at high temperature, and isn't the crystal's.", "An elastically stable crystal can still have unstable vibrations.", "The remaining notes are on the crystal's structure and ground state.", "r²SCAN puts Cu's and Ag's filled d levels too high, so such a compound's gap is typically 0.6 to 1.1 eV too narrow, and can close."], "values": {"bulk_modulus_GPa": 39.9, "shear_modulus_GPa": 12.1, "young_modulus_GPa": 32.8, "poisson_ratio": 0.36, "elastically_stable": true, "elastic_constants_GPa": {"C11": 48.9, "C12": 26.2, "C13": 34.3, "C22": 66.1, "C23": 35.3, "C33": 58.9, "C44": 16.8, "C55": 15.8, "C66": 10.2, "C15": -2.0, "C25": -4.9, "C35": 0.6, "C46": -7.8}, "density_g_per_cm3": 3.89, "hydrostatic_bulk_modulus_GPa": 39.1, "bulk_modulus_bounds_GPa": [39.1, 40.6], "shear_modulus_bounds_GPa": [10.3, 13.8], "universal_anisotropy_index": 1.7, "bulk_over_shear_modulus": 3.31, "young_moduli_along_x_y_z_GPa": [28.0, 42.4, 28.7], "linear_compressibilities_along_x_y_z_per_TPa": [13.3, 7.71, 4.6], "longitudinal_sound_speed_km_per_s": 3.79, "transverse_sound_speed_km_per_s": 1.76, "mean_sound_speed_km_per_s": 1.98, "debye_temperature_K": 210, "minimum_lattice_thermal_conductivity_W_per_m_K": 0.51}, "structure": {"cell": {"a": 17.012, "b": 9.281, "c": 9.454, "beta": 123.32}, "sites": [["Ag", "4e", 0, 0.0681, 0.25], ["Ag", "8f", 0.151, 0.1138, 0.7749], ["Y", "4e", 0, 0.4672, 0.25], ["P", "8f", 0.098, 0.2575, 0.0679], ["S", "8f", 0.0419, 0.3224, 0.5803], ["S", "8f", 0.1251, 0.0527, 0.0235], ["S", "8f", 0.1346, 0.2636, 0.3123], ["S", "8f", 0.1684, 0.4057, 0.0195]], "relaxed_in": "r²SCAN", "starting_structure": "a calculated one from the Materials Project"}, "ground_state": {"method": "r²SCAN", "program": "dft", "energy_above_hull_meV_per_atom": 0, "magnetic_order": "none"}, "run_times": {"this_property": ["r²SCAN relaxation in a fixed cell for the elastic constants, 9 runs (28 atoms, 30 k-points): from 22 s (4 steps) to 55 s (6 steps) on 16 vCPUs, summing to 5.7 min."]}}